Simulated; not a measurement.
{"formula": "TaCoSi", "space_group": "P2_1/m", "property": "electric field gradients and quadrupole couplings", "method": {"name": "r²SCAN", "program": "dft", "known_error": "In our tests on 74 crystals, 83 quadrupole couplings of various elements lay typically 10% from the measured ones, and within 25% four times in five, though small ones can be far off."}, "notes": ["The gradients are for atoms at rest. Vzz is the tensor's principal value of largest size. A coupling is the size of eQVzz/h, for the isotope's tabulated quadrupole moment Q (Stone, IAEA, INDC(NDS)-0833, 2021). A site's number counts its element's sites in the structure's order.", "Spin–orbit coupling is left out, which can move the gradients at and beside Ta. In our tests it moved some heavy elements' by next to nothing, and Bi's in Bi₂Se₃ by over half.", "The remaining notes are on the crystal's structure and ground state.", "r²SCAN puts the magnetic metals Cr, Fe and Co too low in energy beside many of their compounds, so one that has been made can seem unstable, most of all where that element is among its competing phases."], "caution": "Some of these results are doubtful; see the notes after them.", "values": {"sites": {"Ta1": {"Vzz_1e21_V_per_m2": -9.09, "asymmetry": 0.96, "isotope": "181Ta", "quadrupole_coupling_size_MHz": 697, "highest_NQR_line_MHz": 135}, "Ta2": {"Vzz_1e21_V_per_m2": 8.83, "asymmetry": 0.52, "isotope": "181Ta", "quadrupole_coupling_size_MHz": 677, "highest_NQR_line_MHz": 141}, "Ta3": {"Vzz_1e21_V_per_m2": -9.01, "asymmetry": 0.67, "isotope": "181Ta", "quadrupole_coupling_size_MHz": 691, "highest_NQR_line_MHz": 141}, "Co1": {"Vzz_1e21_V_per_m2": 2.2, "asymmetry": 0.18, "Vzz_axis": "towards a neighbouring Si", "isotope": "59Co", "quadrupole_coupling_size_MHz": 22.3, "highest_NQR_line_MHz": 4.77}, "Co2": {"Vzz_1e21_V_per_m2": 2.24, "asymmetry": 0.07, "Vzz_axis": "towards a neighbouring Si", "isotope": "59Co", "quadrupole_coupling_size_MHz": 22.7, "highest_NQR_line_MHz": 4.87}, "Co3": {"Vzz_1e21_V_per_m2": -3.04, "asymmetry": 0.4, "Vzz_axis": "along b", "isotope": "59Co", "quadrupole_coupling_size_MHz": 30.8, "highest_NQR_line_MHz": 6.5}, "Si1": {"Vzz_1e21_V_per_m2": 1.34, "asymmetry": 0.69}, "Si2": {"Vzz_1e21_V_per_m2": 0.59, "asymmetry": 0.05}, "Si3": {"Vzz_1e21_V_per_m2": 1.51, "asymmetry": 0.74}}}, "structure": {"cell": {"a": 6.14, "b": 3.646, "c": 10.516, "beta": 90.08}, "sites": [["Ta", "2e", 0.0146, 0.25, 0.2044], ["Ta", "2e", 0.5202, 0.25, 0.1209], ["Ta", "2e", 0.6534, 0.25, 0.4252], ["Co", "2e", 0.0091, 0.25, 0.5911], ["Co", "2e", 0.1417, 0.25, 0.9577], ["Co", "2e", 0.6448, 0.25, 0.7065], ["Si", "2e", 0.2251, 0.25, 0.4124], ["Si", "2e", 0.276, 0.25, 0.7479], ["Si", "2e", 0.7716, 0.25, 0.9218]], "relaxed_in": "r²SCAN", "starting_structure": "a calculated one from the Alexandria database"}, "ground_state": {"method": "r²SCAN", "program": "dft", "energy_above_hull_meV_per_atom": 43, "magnetic_order": "none"}, "notes_on_the_results": {"notes": ["By Löwdin's projections, Co1's d orbitals hold 7.98 electrons, and dxy + dx²−y² − (dxz + dyz)/2 − dz² is +0.06, with z along the axis of Vzz; Co2's d orbitals hold 7.98 electrons, and dxy + dx²−y² − (dxz + dyz)/2 − dz² is +0.07, with z along the axis of Vzz; Co3's d orbitals hold 7.96 electrons, and dxy + dx²−y² − (dxz + dyz)/2 − dz² is −0.12, with z along the axis of Vzz. These counts move charge from anions to cations, so they compare only between sites with like neighbours, and to about 0.03 electron. A positive imbalance makes Vzz more positive, but uneven p orbitals, which aren't counted, often outweigh it.", "At Ta1, Ta2, Ta3, Si1, Si2 and Si3, a coarser mesh of k-points may change the gradient by up to a quarter, or by 0.04 × 10²¹ V/m² where it is small.", "Where the asymmetry is near 1, Vzz's sign and axis say little.", "The remaining notes are on the crystal's structure and ground state.", "The crystal lies 43 meV per atom above another structure of this formula, one from the Materials Project in space group Pnma."]}, "run_times": {"this_property": ["r²SCAN single point with electric field gradients, 2 runs (18 atoms): 14 s (360 k-points) and 43 s (756 k-points) on 16 vCPUs.", "r²SCAN single point (18 atoms, 360 k-points): 55 s on 16 vCPUs (Intel Xeon).", "Together these used 30 vCPU-minutes."]}}